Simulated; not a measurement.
{"formula": "Sr2LaInN", "space_group": "P4/mmm", "property": "orbital make-up of the electronic states", "method": {"name": "r²SCAN+rVV10, with Löwdin's projections of the states", "program": "our DFT code", "known_error": "In our tests on 61 crystals, our DFT code and VASP agreed within 0.05 eV on a centre and 1 point on a share nine times in ten, but another choice of orbitals often changes a share by 10 to 60% of itself, and typically moves a centre by 0.1 eV, or by 0.3 for an early metal's d and 0.7 for a metal's p."}, "notes": ["Our DFT code projects the states on free atoms' orbitals, made orthogonal by Löwdin's method, and our own script averages over energy, so counts and shares are approximate.", "A shell's centre is the mean energy of the middle 80% of its filled states, over all its element's atoms, and its marks are the means around their 10% and 90% points. Its count includes its share of the bonds, so a formally empty shell has one too.", "What a shell has below the lowest energy that is counted, as in the 2s bands of N, O and F, is left out, so its count can be short.", "Energies are from the Fermi level, and states are counted down to −12 eV, or −17 for In 5s. A shell may have gaps between its marks, so its centre is a mean and needn't be a level. Weight in a distant band can pull a mark far out, and the centre too.", "Densities of states are of both spins, and are converged to about 5%, except beside narrow peaks and in dips. Those at the Fermi level are averaged over about 0.1 eV, so beside a steep edge they take in its tail.", "The rest of the states lies in shells that aren't named, such as most elements' outer s, or in no orbital, as between the atoms. Most metals' empty p shells aren't projected on, so their neighbours' counts and shares take in part of that weight.", "The empty d shell of Sr is projected on for the shares, and not for the counts.", "The d shells of Sr and La are wide enough to take in part of the neighbours' states, so their weight in the filled states and at the Fermi level can be too high.", "The f shell of La is empty in the free atom, so its count is mixed in from other states, and its weight in the filled states and at the Fermi level depends much on the projection.", "These states are calculated without spin–orbit coupling, which would split In 5p."], "caution": "The crystal's structure or ground state is in some doubt; see the notes after the results.", "values": {"filled_shells": {"La 5d": {"electrons_per_atom": 1.9, "centre_eV": -1.69, "lower_mark_eV": -3.8, "upper_mark_eV": -0.3}, "La 4f": {"electrons_per_atom": 0.2, "centre_eV": -1.38, "lower_mark_eV": -2.9, "upper_mark_eV": -0.5}, "In 5s": {"electrons_per_atom": 1.5, "centre_eV": -4.98, "lower_mark_eV": -5.4, "upper_mark_eV": -4.1}, "In 5p": {"electrons_per_atom": 3.0, "centre_eV": -0.8, "lower_mark_eV": -1.7, "upper_mark_eV": -0.2}, "N 2p": {"electrons_per_atom": 4.4, "centre_eV": -2.17, "lower_mark_eV": -3.0, "upper_mark_eV": -0.9}}, "states_at_the_fermi_level_per_eV_per_atom": 0.34, "mean_states_per_eV_per_atom_in_ranges_from_the_fermi_level": {"−1.5 to 0 eV": 0.73, "−0.3 to 0 eV": 0.47, "0 to 0.3 eV": 0.39, "0 to 1.5 eV": 0.36}, "shares_at_the_fermi_level_percent": {"In 5p": 46, "Sr 4d": 31, "La 5d": 12, "N 2p": 2, "La 4f": 1, "In 5s": 1, "the rest": 6}, "states_at_the_fermi_level_per_eV_per_atom_of_its_element": {"Sr 4d": 0.27, "La 5d": 0.21, "La 4f": 0.025, "In 5s": 0.015, "In 5p": 0.79, "N 2p": 0.028}}, "structure": {"cell": {"a": 5.362, "c": 4.918}, "sites": [["Sr", "2e", 0, 0.5, 0.5], ["La", "1a", 0, 0, 0], ["In", "1c", 0.5, 0.5, 0], ["N", "1b", 0, 0, 0.5]], "relaxed_in": "r²SCAN+rVV10", "starting_structure": "a calculated one from the Alexandria database"}, "ground_state": {"method": "r²SCAN+rVV10", "program": "our DFT code", "energy_above_hull_meV_per_atom": 59, "magnetic_order": "antiferromagnetic"}, "notes_on_the_results": {"notes": ["Within 1.5 eV of the Fermi level the density of states, per eV and atom and averaged over about 0.1 eV, is highest (1.13) at −0.70 eV. It stays above half of that from −1.33 to −0.23 eV. Within 1.5 eV of the Fermi level it is lowest (0.14) at +0.60 eV.", "The remaining notes are on the crystal's structure and ground state.", "Only some starts reach its moments, and DFT often gives such a metal moments that the real one lacks, so this one's may not be real."]}, "run_times": {"this_property": ["Our DFT code, r²SCAN+rVV10 single point with density of states, 4 runs (10 atoms, 196 k-points, 1,008-point k-mesh for the density of states, spin-polarised): 47 to 87 s each on 16 vCPUs (AMD EPYC), summing to 4.1 min.", "Of these, the runs added for the analysis of the shells (methods run: r²SCAN+rVV10) used 27 vCPU-minutes.", "Of these, the runs added for the analysis of the Fermi level (methods run: r²SCAN+rVV10) used 39 vCPU-minutes.", "A calculation may also rest on runs that weren't added for it."]}}